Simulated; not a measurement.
{"formula": "Mg5Ag", "space_group": "P4/mmm", "property": "optical response and colour of a metal", "method": {"name": "r²SCAN", "program": "dft", "known_error": "In our tests on 21 metals, its reflectance near 633 nm missed the measured one by 4 percentage points in the median, but by 19 to 28 in copper, TiN and AuAl₂, and in an earlier test by 38 in VN."}, "notes": ["The spectrum is that of independent particles, without local fields or spin–orbit coupling. The free electrons' damping isn't calculated, but taken as 0.1 eV. The transitions between bands are smeared by 0.1 eV, and their lifetimes, which would smooth peaks and dips, are left out.", "A reflectance is a flat surface's at normal incidence, and the colour is that of its mirror reflection in daylight. They and ε are means over polarisations. The film is free-standing and has that mean ε, and the sunlight is AM1.5G. The sphere is far smaller than the wavelength, and a value for a range is a mean over photon energy.", "The lowest plasmon is taken as the first energy at which ε₁ rises through zero with an ε₂ under 2, or under 5 if that zero is sharp. The strongest peak of energy loss can lie far higher. Over 8 eV ε₁ often grazes zero, so the plasmon can be many eV wide, and another zero could have counted. Its energy hasn't been tested against measurement."], "values": {"unscreened_plasma_energy_of_free_electrons_eV": 7.3, "least_unscreened_plasma_energy_over_polarisations_eV": 7.2, "polarisation_of_plasmon_and_onset": "none, as they are those of the mean ε", "lowest_plasmon_eV": 10.19, "interband_onset_eV": null, "reflectance_percent": {"450 nm": 89, "550 nm": 89, "633 nm": 87, "650 nm": 87}, "permittivity_at_633_nm": {"ε1": -31, "ε2": 13}, "interband_ε2": {"0.5 eV": 69, "0.75 eV": 77, "1 eV": 67, "1.25 eV": 45, "1.5 eV": 28, "2 eV": 12, "3 eV": 2.7, "5 eV": 0.67}, "plasmonic_quality_−ε1/ε2_at_633_nm": 2.3, "colour_CIELAB": {"L*": 95, "a*": -1, "b*": -1, "C*": 1}, "sunlight_absorbed_by_an_opaque_piece_percent": 13, "daylight_through_a_10_nm_film_percent": 22, "width_of_hyperbolic_range_eV": 0.0, "absorption_of_a_small_sphere_in_water_um2_per_um3": {"400 to 700 nm": 5.5, "700 to 1350 nm": 1.5}, "mean_interband_ε2_from_800_to_2500_nm": 56}, "structure": {"cell": {"a": 3.346, "c": 11.26}, "sites": [["Mg", "1a", 0, 0, 0], ["Mg", "2g", 0, 0, 0.3588], ["Mg", "2h", 0.5, 0.5, 0.1781], ["Ag", "1d", 0.5, 0.5, 0.5]], "relaxed_in": "r²SCAN", "starting_structure": "a calculated one from the Alexandria database"}, "ground_state": {"method": "r²SCAN", "program": "dft", "energy_above_hull_meV_per_atom": 33, "magnetic_order": "none"}, "notes_on_the_results": {"notes": ["The free electrons' plasma energy is 7.30 eV (7.2 across c and 7.5 along c). With the transitions between bands, the lowest plasmon lies at 10.19 eV, where the mean ε₁ rises through zero and ε₂, with the free electrons' part, is 0.38.", "Up to 8 eV, the mean ε₂ of the transitions between bands has local peaks of 86 at 0.8 eV and 0.80 at 6.0 eV. It is already over 1 at 0.3 eV, the lowest energy that is looked at, so no onset is given. But it falls under 1 higher up. Counting only energies below 5 eV, it stays there longest from 4.21 eV, and that stretch lasts up to 20 eV, as far as is looked. A clear window, in which it stays under 1 just above the plasmon, is looked for only where the plasmon lies under 5 eV.", "At 633 nm, depending on the polarisation, it reflects 86% across c and 90% along c, a contrast of 4 points.", "The absorption of a small sphere of it in water has no strong, clear peak between 0.5 and 5 eV, but rises to 788 μm² per μm³ by 5 eV. The sphere's plasmon needs ε₁ near −3.5 and a small ε₂."]}, "run_times": {"this_property": ["r²SCAN single point with independent-particle optics (6 atoms, 486 k-points, 74 bands, k·p interpolation between the k-points): 71 s on 4 vCPUs (Intel Xeon)."]}}